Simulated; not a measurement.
{"formula": "Y2MnGe4O12", "space_group": "Cmme", "property": "orbital make-up of the electronic states", "method": {"name": "r²SCAN+U (U = 1.7 eV on Mn), with Löwdin's projections of the states", "program": "our DFT code", "known_error": "In our tests on eleven compounds of Cr to Ni, VASP's U, which acts on other orbitals than our DFT code's, gave the d states 1 to 9 points more of the valence edge, in one made the lowest empty state another band's, and moved the d states' centre up by up to 0.4 eV and the anion's p down by up to 0.6 in the five where those were compared, while another choice of orbitals often changes a share by 10 to 60% of itself."}, "notes": ["Our DFT code projects the states on free atoms' orbitals, made orthogonal by Löwdin's method, and our own script averages over energy, so counts and shares are approximate.", "A shell's centre is the mean energy of the middle 80% of its filled states, over all its element's atoms, and its marks are the means around their 10% and 90% points. Its count includes its share of the bonds, so a formally empty shell has one too.", "What a shell has below the lowest energy that is counted, as in the 2s bands of N, O and F, is left out, so its count can be short.", "Energies are from the valence-band top, and states are counted down to −12 eV, or −17 for Ge 4s. A shell may have gaps between its marks, so its centre is a mean and needn't be a level. Weight in a distant band can pull a mark far out, and the centre too.", "The U lowers the filled states of the shell that it acts on and raises the empty ones, so these figures depend on its size.", "The shares of the highest filled and the lowest empty state are means over any states that are degenerate with them. Those within 0.3 eV can differ, since a flatter band nearby can outweigh that state.", "The d shell of Y is wide enough to take in part of the neighbours' states, so its weight in the filled states can be too high.", "The remaining notes are on the crystal's structure and ground state.", "In our tests on oxides of divalent Mn or Ni, the gap in r²SCAN with a U was mostly too narrow, by up to 1.8 eV.", "r²SCAN+U can choose the wrong magnetic order, or give one to a crystal that really has none."], "caution": "Some of these results are doubtful; see the notes after them.", "values": {"filled_shells": {"Y 4d": {"electrons_per_atom": 1.1, "centre_eV": -4.4, "lower_mark_eV": -6.8, "upper_mark_eV": -2.7}, "Mn 3d": {"electrons_per_atom": 5.1, "centre_eV": -2.5, "lower_mark_eV": -4.7, "upper_mark_eV": -0.6}, "Ge 4s": {"electrons_per_atom": 0.5, "centre_eV": -8.75, "lower_mark_eV": -9.7, "upper_mark_eV": -6.5}, "Ge 4p": {"electrons_per_atom": 1.0, "centre_eV": -5.69, "lower_mark_eV": -7.5, "upper_mark_eV": -3.8}, "O 2p": {"electrons_per_atom": 5.0, "centre_eV": -3.95, "lower_mark_eV": -7.0, "upper_mark_eV": -2.2}}, "shares_within_0.3_eV_of_the_valence_band_top_percent": {"Mn 3d": 54, "O 2p": 37, "Ge 4p": 2, "Y 4d": 1, "Ge 4s": 1, "the rest": 5}, "shares_within_0.3_eV_of_the_conduction_band_bottom_percent": {"Ge 4s": 28, "O 2p": 14, "Y 4d": 2, "Ge 4p": 1, "Mn 3d": 1, "the rest": 54}, "shares_of_the_highest_filled_state_percent": {"Mn 3d": 53, "O 2p": 38, "Ge 4p": 2, "Ge 4s": 1, "Y 4d": 1, "the rest": 5}, "shares_of_the_lowest_empty_state_percent": {"Ge 4s": 27, "O 2p": 11, "Y 4d": 2, "Mn 3d": 1, "Ge 4p": 1, "the rest": 58}}, "structure": {"cell": {"a": 13.959, "b": 14.108, "c": 4.985}, "sites": [["Y", "4a", 0.25, 0, 0], ["Y", "4e", 0.25, 0.25, 0], ["Mn", "4c", 0, 0, 0], ["Ge", "16o", 0.1126, 0.1345, 0.4934], ["O", "8m", 0, 0.1323, 0.6619], ["O", "8n", 0.1242, 0.25, 0.3319], ["O", "16o", 0.1149, 0.0529, 0.2372], ["O", "16o", 0.1966, 0.1328, 0.7493]], "relaxed_in": "r²SCAN+U (U = 1.7 eV on Mn)", "starting_structure": "a calculated one from the Materials Project"}, "ground_state": {"method": "r²SCAN+U", "program": "our DFT code", "energy_above_hull_meV_per_atom": 6, "magnetic_order": "antiferromagnetic", "kind_of_order_is_decided_in_this_method": false}, "notes_on_the_results": {"notes": ["The rest of the states lies in shells that aren't named, such as most elements' outer s, or in no orbital, as between the atoms. At the conduction-band bottom it is so large that the named shells are a poor description. Most metals' empty p shells aren't projected on, so their neighbours' counts and shares take in part of that weight.", "The remaining notes are on the crystal's structure and ground state.", "The magnetic order is undecided, since the lowest states are too close to rank with confidence.", "The gap depends on the order: in r²SCAN+U and on the same k-points, another state, with a net moment of 5.0 μB per formula unit, has a gap that is 0.06 eV narrower."]}, "run_times": {"this_property": ["Our DFT code, r²SCAN+U single point with density of states (38 atoms, 45 k-points, 396-point k-mesh for the density of states, spin-polarised): 6.5 min on 16 vCPUs (AMD EPYC)."]}}